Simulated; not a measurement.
{"formula": "Y3AgS", "space_group": "Pnma", "property": "plasma frequency and Fermi velocity", "method": {"name": "r²SCAN+rVV10", "program": "The DFT code and BoltzTraP2 26.3.1", "known_error": "In our tests on 28 metals, its plasma frequencies missed the measured ones by 13% in the median and were mostly too high, most of all in the magnets Fe and FeSn, at 1.7 and 2.6 times the measured."}, "notes": ["BoltzTraP2 interpolated the bands from 210 irreducible k-points. The sums over the Fermi surface are at 300 K, without spin–orbit coupling. The plasma frequency is Drude's, unscreened. All electrons are taken to have one mean free path λ, which isn't calculated. Correlations that make electrons heavier are left out."], "values": {"plasma_frequency_eV": 1.81, "rms_fermi_velocity_1e5_m_per_s": 2.33, "resistivity_times_mean_free_path_1e-16_ohm_m2": 38.6, "lowest_plasma_frequency_eV": 0.83, "highest_plasma_frequency_eV": 2.64, "resistivity_times_mean_free_path_along_best_axis_1e-16_ohm_m2": 19.5, "resistivity_times_mean_free_path_along_worst_axis_1e-16_ohm_m2": 137}, "structure": {"cell": {"a": 8.97, "b": 3.83, "c": 14.699}, "sites": [["Y", "4c", 0.0122, 0.25, 0.1086], ["Y", "4c", 0.1619, 0.25, 0.5439], ["Y", "4c", 0.3176, 0.25, 0.7901], ["Ag", "4c", 0.4074, 0.25, 0.192], ["S", "4c", 0.1779, 0.25, 0.9537]], "relaxed_in": "r²SCAN+rVV10", "starting_structure": "a calculated one from the Alexandria database"}, "ground_state": {"method": "r²SCAN+rVV10", "program": "dft", "energy_above_hull_meV_per_atom": 34, "magnetic_order": "none"}, "notes_on_the_results": {"notes": ["The plasma frequency is 2.64 eV along b, 1.49 along a and 0.83 along c, with a root mean square of 1.81. On their own k-mesh, these sums have 0.59 states per eV and atom at the Fermi level.", "The resistivity times λ is 19.5 × 10⁻¹⁶ Ω m² along b, 52.0 along a and 137 along c, with a harmonic mean of 38.6."]}, "run_times": {"this_property": ["r²SCAN+rVV10 single point with band energies, 5 runs (20 atoms, 96 k-points): from 18 s (bands at 40 k-points) to 50 s (bands at 320 k-points) on 16 vCPUs (AMD EPYC), summing to 2.6 min.", "BoltzTraP2, band interpolation and Boltzmann transport, 3 runs (20 atoms, 14 bands): from 2 s (40 irreducible k-points) to 3 s (210 irreducible k-points) on 4 vCPUs (Intel Xeon), summing to 8 s.", "Together these used 43 vCPU-minutes."]}}